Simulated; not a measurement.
{"formula": "BaHf(BO3)2", "space_group": "R-3c", "property": "phonon spectrum", "method": {"name": "harmonic phonons by finite displacements in r²SCAN", "program": "The DFT code for the forces and phonopy 4.13 for the interpolation, with our own scripts for the force constants and sums", "known_error": "In our tests of r²SCAN on insulators without moments, the highest optical frequency at Γ, without any longitudinal shift, was typically 1.3% from the measured one (91 crystals) and the entropy at 298 K 1.2% (62), with nine in ten within about 6 and 4%, but one soft polar mode was 30% too low."}, "notes": ["The force constants are from frozen waves at 8 distinct wavevectors, on a superlattice that is at least 20 Å across.", "The LO–TO splitting is from Born charges and ε∞ found by perturbation theory with r²SCAN.", "The optical frequencies at Γ are without the shift of the longitudinal modes.", "The sums over the modes are given whether or not the crystal survives to each temperature, and leave out anharmonicity and thermal expansion.", "An instability between the calculated wavevectors could be missed, as could a weak one to a uniform strain.", "The Debye temperature is that of a Debye spectrum with the same mean frequency, and can lie far from the usual one, which rests on the sound waves.", "The dispersion's lines are in the reciprocal axes of the conventional cell, and run from Γ up to the wave that doubles the primitive cell. A point with * is interpolated, which is least sure for the lowest branches, and can make a real mode imaginary. At ζ = 0 the longitudinal modes have their shift for that direction.", "Wavevectors q are in the reciprocal axes of the conventional cell.", "The values leave out spin–orbit coupling.", "The remaining notes are on the crystal's structure and ground state.", "The gap in r²SCAN is typically 20 to 30% too narrow, by our tests."], "values": {"has_imaginary_modes": false, "highest_frequency_cm-1": 1405, "optical_frequencies_at_gamma_cm-1": [49, 49, 61, 61, 79, 93, 94, 98, 98, 116, 116, 141, 141, 153, 155, 190, 192, 204, 204, 219, 219, 292, 297, 297, 323, 323, 364, 364, 383, 383, 385, 387, 388, 611, 611, 615, 615, 629, 629, 633, 633, 722, 745, 750, 755, 997, 1006, 1029, 1031, 1238, 1238, 1248, 1248, 1254, 1254, 1263, 1263], "highest_longitudinal_frequency_at_gamma_cm-1": 1405, "frequencies_at_zone_boundary_cm-1": {"q = (0, 0, 3/2)": [27, 27, 27, 27, 57, 57, 85, 85, 85, 85, 109, 109, 126, 126, 126, 126, 156, 156, 191, 191, 213, 213, 213, 213, 308, 308, 308, 308, 376, 376, 376, 376, 387, 387, 388, 388, 613, 613, 613, 613, 631, 631, 631, 631, 747, 747, 758, 758, 1007, 1007, 1030, 1030, 1242, 1242, 1242, 1242, 1260, 1260, 1260, 1260], "q = (0, 1/2, 1)": [41, 47, 59, 69, 79, 80, 80, 87, 98, 116, 117, 131, 158, 158, 166, 170, 189, 202, 209, 214, 221, 231, 260, 276, 306, 309, 312, 316, 316, 337, 342, 343, 345, 363, 420, 424, 605, 610, 618, 619, 622, 634, 653, 662, 732, 732, 732, 734, 994, 995, 1005, 1005, 1246, 1246, 1255, 1258, 1261, 1275, 1393, 1395], "q = (1/2, 0, 1/2)": [52, 52, 63, 63, 77, 77, 81, 81, 108, 108, 122, 122, 162, 162, 168, 168, 198, 198, 208, 208, 225, 225, 268, 268, 310, 310, 313, 313, 324, 324, 342, 342, 357, 357, 422, 422, 608, 608, 619, 619, 626, 626, 659, 659, 732, 732, 734, 734, 995, 995, 1005, 1005, 1246, 1246, 1257, 1257, 1267, 1267, 1395, 1395]}, "dispersion_cm-1": {"(ζ, 0, 0)": {"ζ = 0": [0, 0, 0, 49, 49, 61, 61, 79, 93, 94, 98, 106, 116, 116, 141, 141, 153, 155, 190, 192, 204, 213, 219, 225, 292, 297, 322, 323, 364, 364, 383, 383, 385, 387, 388, 411, 611, 611, 615, 621, 629, 629, 633, 633, 722, 745, 750, 755, 997, 1006, 1029, 1031, 1238, 1247, 1248, 1254, 1254, 1263, 1263, 1405], "ζ = 3/4": [46, 53, 54, 59, 72, 73, 82, 84, 100, 100, 115, 123, 131, 140, 154, 154, 157, 163, 204, 206, 222, 225, 244, 245, 294, 303, 307, 321, 344, 357, 357, 360, 368, 375, 415, 417, 611, 612, 623, 625, 627, 630, 639, 640, 730, 737, 741, 742, 1000, 1001, 1011, 1013, 1242, 1247, 1254, 1260, 1263, 1267, 1343, 1385], "ζ = 3/2": [41, 47, 59, 69, 79, 80, 80, 87, 98, 116, 117, 131, 158, 158, 166, 170, 189, 202, 209, 214, 221, 231, 260, 276, 306, 309, 312, 316, 316, 337, 342, 343, 345, 363, 420, 424, 605, 610, 618, 619, 622, 634, 653, 662, 732, 732, 732, 734, 994, 995, 1005, 1005, 1246, 1246, 1255, 1258, 1261, 1275, 1393, 1395]}, "(ζ, ζ, 0)": {"ζ = 0": [0, 0, 0, 49, 49, 61, 61, 79, 93, 94, 98, 106, 116, 116, 141, 141, 153, 155, 190, 192, 204, 213, 219, 225, 292, 297, 322, 323, 364, 364, 383, 383, 385, 387, 388, 411, 611, 611, 615, 621, 629, 629, 633, 633, 722, 745, 750, 755, 997, 1006, 1029, 1031, 1238, 1247, 1248, 1254, 1254, 1263, 1263, 1405], "ζ = 1/3*": [66, 70, 73, 79, 80, 84, 88, 88, 134, 134, 136, 137, 162, 163, 173, 175, 195, 197, 214, 216, 237, 240, 241, 244, 297, 298, 311, 312, 317, 318, 346, 346, 366, 366, 415, 415, 612, 612, 618, 618, 629, 629, 658, 658, 732, 732, 732, 732, 997, 997, 998, 998, 1245, 1245, 1263, 1264, 1264, 1265, 1398, 1398], "ζ = 1/2": [41, 47, 59, 69, 79, 80, 80, 87, 98, 116, 117, 131, 158, 158, 166, 170, 189, 202, 209, 214, 221, 231, 260, 276, 306, 309, 312, 316, 316, 337, 342, 343, 345, 363, 420, 424, 605, 610, 618, 619, 622, 634, 653, 662, 732, 732, 732, 734, 994, 995, 1005, 1005, 1246, 1246, 1255, 1258, 1261, 1275, 1393, 1395]}, "(0, 0, ζ)": {"ζ = 0": [0, 0, 0, 49, 49, 61, 61, 93, 94, 98, 98, 116, 116, 118, 141, 141, 153, 155, 190, 194, 204, 204, 219, 219, 297, 297, 323, 323, 364, 364, 383, 383, 385, 387, 388, 388, 611, 611, 615, 615, 629, 629, 633, 633, 745, 750, 755, 760, 1006, 1008, 1029, 1031, 1238, 1238, 1248, 1248, 1254, 1254, 1263, 1263], "ζ = 3/4*": [13, 13, 29, 40, 40, 72, 72, 79, 95, 95, 102, 115, 118, 118, 136, 136, 155, 156, 190, 193, 207, 207, 217, 217, 300, 300, 318, 318, 368, 368, 381, 381, 386, 387, 388, 388, 612, 612, 614, 614, 630, 630, 632, 632, 745, 749, 756, 759, 1006, 1007, 1030, 1031, 1239, 1239, 1245, 1245, 1256, 1256, 1262, 1262], "ζ = 3/2": [27, 27, 27, 27, 57, 57, 85, 85, 85, 85, 109, 109, 126, 126, 126, 126, 156, 156, 191, 191, 213, 213, 213, 213, 308, 308, 308, 308, 376, 376, 376, 376, 387, 387, 388, 388, 613, 613, 613, 613, 631, 631, 631, 631, 747, 747, 758, 758, 1007, 1007, 1030, 1030, 1242, 1242, 1242, 1242, 1260, 1260, 1260, 1260]}}, "density_of_states": {"bin_width_cm-1": 100, "percent_of_modes": [14, 16, 11, 15, 3, 0, 13, 7, 0, 3, 4, 0, 10, 3, 0]}, "mean_frequency_cm-1": 496, "mean_frequency_by_element_cm-1": {"Ba": 89, "Hf": 159, "B": 907, "O": 484}, "debye_temperature_of_the_mean_frequency_K": 952, "widest_gap_cm-1": 234, "branch_groups": [{"branches": 24, "range_cm-1": [0, 276], "kinetic_energy_percent": {"O": 50, "Ba": 25, "Hf": 21}}, {"branches": 12, "range_cm-1": [287, 424], "kinetic_energy_percent": {"O": 84}}, {"branches": 8, "range_cm-1": [605, 662], "kinetic_energy_percent": {"O": 86, "B": 13}}, {"branches": 4, "range_cm-1": [722, 760], "kinetic_energy_percent": {"B": 76, "O": 24}}, {"branches": 4, "range_cm-1": [994, 1031], "kinetic_energy_percent": {"O": 99}}, {"branches": 8, "range_cm-1": [1238, 1405], "kinetic_energy_percent": {"B": 72, "O": 28}}], "zero_point_energy_meV_per_atom": 92.3, "vibrational_free_energy_meV_per_atom": {"50 K": 92, "100 K": 90, "200 K": 80, "298 K": 63, "600 K": -20, "1000 K": -180}, "vibrational_entropy_J_per_K_mol_atoms": {"50 K": 2.1, "100 K": 6.1, "200 K": 13.5, "298 K": 19.3, "600 K": 32.6, "1000 K": 44.1}, "isochoric_heat_capacity_J_per_K_mol_atoms": {"50 K": 3.9, "100 K": 8.0, "200 K": 13.2, "298 K": 16.3, "600 K": 21.3, "1000 K": 23.4}, "isochoric_specific_heat_at_298_K_J_per_g_K": 0.377, "mean_on_site_force_constant_N_per_m": {"Ba": 81, "Hf": 406, "B": 626, "O": 329}, "rms_displacement_along_one_axis_at_298_K_Å": {"Ba": 0.099, "Hf": 0.074, "B": 0.084, "O": 0.11}, "rms_displacement_along_one_axis_at_0_K_Å": {"Ba": 0.04, "Hf": 0.03, "B": 0.053, "O": 0.062}, "rms_displacement_by_axis_at_298_K_Å": {"Ba": {"c": 0.104, "perpendicular to c": 0.097}, "Hf": {"c": 0.087, "perpendicular to c": 0.066}, "B": {"c": 0.092, "perpendicular to c": 0.079}, "O": {"c": 0.124, "perpendicular to c": 0.102}}}, "structure": {"cell": {"a": 5.155, "c": 33.952}, "sites": [["Ba", "6a", 0, 0, 0.25], ["Hf", "6b", 0, 0, 0], ["B", "12c", 0, 0, 0.1312], ["O", "36f", 0.0334, 0.4593, 0.2971]], "relaxed_in": "r²SCAN", "starting_structure": "a measured one from the Crystallography Open Database"}, "ground_state": {"method": "r²SCAN", "program": "dft", "energy_above_hull_meV_per_atom": 0, "magnetic_order": "none"}, "notes_on_the_results": {"notes": ["The zone's boundary is listed only where a wave doubles the cell. The softest mode there has 43% of its kinetic energy on Hf, 27% on Ba and 25% on O, and moves the atoms mostly perpendicular to c.", "The remaining notes are on the crystal's structure and ground state.", "The crystal's relaxation began in space group R3c with 20 atoms in the primitive cell, and ended within 0.03 Å of the higher symmetry of space group R-3c."]}, "run_times": {"this_property": ["r²SCAN single point (20 atoms, 128 k-points): 21 s on 4 vCPUs (AMD EPYC).", "r²SCAN single point, 17 runs: from 17 s (20 atoms, 128 k-points) to 43 s (40 atoms, 64 k-points) on 16 vCPUs (AMD EPYC), summing to 7.5 min.", "r²SCAN single point, 94 runs: from 21 s (40 atoms, 64 k-points) to 80 s (80 atoms, 32 k-points) on 16 vCPUs (AMD EPYC), summing to 82 min.", "r²SCAN DFPT permittivity and Born charges with their ground state (20 atoms, 49 k-points, further k-points of its own for the field's response): 38 s on 4 vCPUs (Intel Xeon 6975P-C).", "phonopy, phonon spectrum and thermal properties from given force constants (20 atoms): 6 s on 4 vCPUs (AMD EPYC).", "phonopy, phonon density of states from given force constants (20 atoms): 4 s on 4 vCPUs (AMD EPYC).", "phonopy, phonon dispersion from given force constants (20 atoms): 2 s on 4 vCPUs (AMD EPYC).", "Together these used 24 vCPU-hours."]}}